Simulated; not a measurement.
{"pair": "Sc–La", "atomic_numbers": [21, 57], "series": ["Short-range repulsion between Sc and another atom", "Short-range repulsion between La and another atom"], "about": "The energy of two neutral atoms as they're pushed together, over that of the separate atoms in the same method. It sets how an ion scatters and slows in plasma etching, sputtering and implantation. Each value is that of the lowest electronic state found with the nuclei at rest. A real collision can be too fast to stay in that state, and can eject electrons, and in a solid the neighbours change the last few eV.", "method": "All-electron calculations in PySCF, spin-unrestricted, with scalar relativity (spin-free X2C), Gaussian nuclei, density fitting and no spin–orbit coupling. The basis is Dyall's uncontracted all-electron triple-zeta one, to which we added even-tempered diffuse functions, and d and f functions in its gaps. It has no counterpoise correction. Of the functionals, r²SCAN is the main one, and only ωB97M-V has a term for dispersion.", "search": "At each distance r²SCAN searched the spins and the numbers of filled σ, π, δ and φ orbitals, in the like double-zeta basis, with real orbitals and the symmetry C2v. It moved one electron at a time, tried the neighbouring distances' configurations and orbitals, and tried opposite spins on the two atoms. The other methods ranked up to twelve of its configurations within 2 eV of its lowest, in that basis. Its own lowest few and each of theirs were then run in the triple-zeta basis, where each method gives its lowest. They all start from r²SCAN's orbitals, so they can miss a state that it puts higher or lacks, as where Hartree–Fock would part the two spins further, or slide into another of the same symmetry. No solution's stability was tested, so one may be a saddle point, and too high. For each free atom, up to eight within 2 eV were run in every method. A d-block atom was also run from every high-spin filling of its s and d orbitals, and of their hybrids. Under about 100 eV, Hartree–Fock then made a like search of its own for the pair, and gives the lower of its two results. MP2 and CCSD(T) weren't run on that search's states.", "correlated_methods": "CCSD(T) is unrestricted MP2 in the triple-zeta basis, plus the difference between CCSD(T) and MP2 in the double-zeta one, without its highest empty orbitals. For the pair it's the lowest over the configurations that are lowest in r²SCAN, ωB97M-V or MP2. A run with an amplitude over 0.6 has broken down, and isn't counted, for the pair or for an atom. CCSD(T) also needs the same Hartree–Fock determinant in both bases. So under 100 eV it isn't given where a jump in the difference between their MP2 correlation energies suggests otherwise, as at about 0.2% of points. MP2 and CCSD(T) correlate the outer 32 of the 78 electrons, and are given only at distances where a gap still lies between those and the rest. In MP2 tests of four heavy pairs that freeze shallow shells, that raised the repulsion by up to 4% at 20 to 110 eV, and by up to 16% at a few eV.", "formulas": "ZBL, Kr–C and Molière aren't calculations of this pair. They're the general screened Coulomb formulas that simulators of sputtering and implantation use, with the last two on Firsov's screening length, as in SDTrimSP's manual (Mutzke et al., report IPP 2019-02).", "numerical_checks": "A sample of 89 pairs was searched again, about twice as widely. Atoms with open d shells are the hardest to search, and there is one such atom in 39 of those pairs, and two in 14. Of the sample's 1845 distances, the second search was over 0.05 eV lower at 5 (at worst by 0.08 eV, for Mg–La at 2.2 Å, or 4% of its energy of 2.11 eV), and the first at 4 (at worst by 0.12 eV, for Br–Zr at 2 Å, or 7.1% of its energy of -1.67 eV). At 24 test geometries of 12 pairs, a much finer grid, exact integrals on the same density, and dropping fewer nearly dependent functions each moved r²SCAN's repulsion by at most 0.004 eV, and at most 0.7%.", "lab_check": "This sort of pair hasn't been checked against measurements, which we have only for pairs of noble gases. Pairs of noble gases missed our check against 26 curves of 14 pairs, which were fitted to the scattering of fast beams between 1954 and 1974, and mostly come from one review (Leonas, Sov. Phys. Usp. 15, 266 (1973)). At the middles of those curves, from 0.4 to 78 eV, r²SCAN's closest approach is off by a mean 5.4% (the mark was 5%, the signed mean is +3.7% and the worst 13%), CCSD(T)'s by 5.4% and the ZBL formula's by 9.7%. In its changes between pairs, of a mean 0.61 Å, r²SCAN is off by 21% (the mark was a third), with the right sign in 219 of the 222 over 0.1 Å.", "doubts": ["CCSD(T) puts the free La atom's configuration that is lowest in r²SCAN 0.5 eV over another. So the two methods' curves end in unlike atoms, and r²SCAN's last few eV are less sure, as are the formulas' errors against them.", "Some of these results are doubtful; see the notes after them."], "free_atoms_in_r²SCAN": {"Sc": {"spin": 1, "highest_filled_level_eV": -3.69}, "La": {"spin": 3, "highest_filled_level_eV": -2.94, "spin_in_other_methods": {"LDA": 1, "PBE0": 1, "ωB97M-V": 1, "MP2": 1, "CCSD(T)": 1}}}, "energies_eV": [{"distance_Å": 0.3, "r²SCAN": 7558.0, "LDA": 7537.0, "PBE0": 7555.0, "ωB97M-V": 7559.4, "Hartree–Fock": 7575.3, "ZBL": 7763.2, "Kr–C": 7477.0, "Molière": 7839.4}, {"distance_Å": 0.35, "r²SCAN": 5104.3, "LDA": 5085.7, "PBE0": 5102.5, "ωB97M-V": 5106.6, "Hartree–Fock": 5123.1, "ZBL": 5230.9, "Kr–C": 5042.4, "Molière": 5517.0}, {"distance_Å": 0.4, "r²SCAN": 3597.7, "LDA": 3581.3, "PBE0": 3596.6, "ωB97M-V": 3600.1, "Hartree–Fock": 3616.8, "MP2": 3609.1, "CCSD(T)": 3610.4, "ZBL": 3646.2, "Kr–C": 3509.3, "Molière": 4006.5}, {"distance_Å": 0.45, "r²SCAN": 2620.9, "LDA": 2606.0, "PBE0": 2620.5, "ωB97M-V": 2623.5, "Hartree–Fock": 2639.7, "MP2": 2631.7, "CCSD(T)": 2633.0, "ZBL": 2611.7, "Kr–C": 2505.0, "Molière": 2975.8}, {"distance_Å": 0.5, "r²SCAN": 1920.7, "LDA": 1907.7, "PBE0": 1919.9, "ωB97M-V": 1922.9, "Hartree–Fock": 1936.5, "MP2": 1929.3, "CCSD(T)": 1930.5, "ZBL": 1912.7, "Kr–C": 1826.1, "Molière": 2247.2}, {"distance_Å": 0.6, "r²SCAN": 1052.2, "LDA": 1042.6, "PBE0": 1052.1, "ωB97M-V": 1054.5, "Hartree–Fock": 1066.8, "MP2": 1059.0, "CCSD(T)": 1060.8, "ZBL": 1080.6, "Kr–C": 1020.8, "Molière": 1327.1}, {"distance_Å": 0.7, "r²SCAN": 617.9, "LDA": 610.1, "PBE0": 618.6, "ωB97M-V": 620.3, "Hartree–Fock": 634.1, "MP2": 623.8, "CCSD(T)": 626.3, "ZBL": 643.4, "Kr–C": 601.4, "Molière": 809.4}, {"distance_Å": 0.8, "r²SCAN": 389.1, "LDA": 382.5, "PBE0": 390.2, "ωB97M-V": 391.6, "Hartree–Fock": 405.6, "MP2": 393.8, "CCSD(T)": 397.1, "ZBL": 398.2, "Kr–C": 368.4, "Molière": 504.6}, {"distance_Å": 0.9, "r²SCAN": 255.9, "LDA": 250.2, "PBE0": 257.2, "ωB97M-V": 258.4, "Hartree–Fock": 272.2, "MP2": 259.5, "CCSD(T)": 263.1, "ZBL": 254.0, "Kr–C": 232.3, "Molière": 319.8}, {"distance_Å": 1.0, "r²SCAN": 168.6, "LDA": 163.7, "PBE0": 169.8, "ωB97M-V": 171.0, "Hartree–Fock": 183.1, "MP2": 172.2, "CCSD(T)": 175.0, "ZBL": 166.1, "Kr–C": 149.7, "Molière": 205.2}, {"distance_Å": 1.1, "r²SCAN": 109.9, "LDA": 105.9, "PBE0": 111.0, "ωB97M-V": 111.9, "Hartree–Fock": 122.3, "MP2": 112.7, "CCSD(T)": 115.0, "ZBL": 111.0, "Kr–C": 98.12, "Molière": 133.0}, {"distance_Å": 1.2, "r²SCAN": 73.07, "LDA": 69.76, "PBE0": 74.08, "ωB97M-V": 75.02, "Hartree–Fock": 83.4, "MP2": 75.74, "CCSD(T)": 77.58, "ZBL": 75.59, "Kr–C": 65.14, "Molière": 86.96}, {"distance_Å": 1.3, "r²SCAN": 48.86, "LDA": 45.73, "PBE0": 49.63, "ωB97M-V": 50.54, "Hartree–Fock": 57.74, "MP2": 51.39, "CCSD(T)": 52.8, "ZBL": 52.36, "Kr–C": 43.68, "Molière": 57.24}, {"distance_Å": 1.4, "r²SCAN": 32.35, "LDA": 29.56, "PBE0": 33.03, "ωB97M-V": 33.88, "Hartree–Fock": 40.64, "MP2": 34.71, "ZBL": 36.84, "Kr–C": 29.52, "Molière": 37.91}, {"distance_Å": 1.5, "r²SCAN": 21.23, "LDA": 18.75, "PBE0": 21.84, "ωB97M-V": 22.66, "Hartree–Fock": 28.8, "MP2": 23.12, "CCSD(T)": 24.21, "ZBL": 26.3, "Kr–C": 20.09, "Molière": 25.23}, {"distance_Å": 1.6, "r²SCAN": 13.61, "LDA": 11.4, "PBE0": 14.16, "ωB97M-V": 14.95, "Hartree–Fock": 20.42, "MP2": 14.98, "CCSD(T)": 16.18, "ZBL": 19.02, "Kr–C": 13.74, "Molière": 16.87}, {"distance_Å": 1.8, "r²SCAN": 4.824, "LDA": 2.708, "PBE0": 5.079, "ωB97M-V": 5.515, "Hartree–Fock": 10.28, "MP2": 5.285, "CCSD(T)": 6.404, "ZBL": 10.31, "Kr–C": 6.513, "Molière": 7.625}, {"distance_Å": 2.0, "r²SCAN": 0.628, "LDA": -1.219, "PBE0": 0.736, "ωB97M-V": 1.101, "Hartree–Fock": 5.259, "MP2": 0.815, "CCSD(T)": 1.667, "ZBL": 5.808, "Kr–C": 3.129, "Molière": 3.49}, {"distance_Å": 2.2, "r²SCAN": -1.01, "LDA": -2.559, "PBE0": -0.872, "ωB97M-V": -0.517, "Hartree–Fock": 2.837, "MP2": -0.86, "CCSD(T)": -0.224, "ZBL": 3.378, "Kr–C": 1.52, "Molière": 1.613}, {"distance_Å": 2.4, "r²SCAN": -1.602, "LDA": -2.775, "PBE0": -1.281, "ωB97M-V": -0.874, "Hartree–Fock": 1.569, "MP2": -0.804, "CCSD(T)": -0.707, "ZBL": 2.013, "Kr–C": 0.744, "Molière": 0.752}], "closest_approach": {"about": "The turning point of a head-on collision with that energy in the centre-of-mass frame, by interpolating each method's energies.", "values": [{"energy_eV": 1, "distance_Å": {"r²SCAN": 1.972, "LDA": 1.866, "PBE0": 1.98, "ωB97M-V": 2.008, "MP2": 1.986, "CCSD(T)": 2.049, "ZBL": 2.682, "Kr–C": 2.317, "Molière": 2.325}, "formulas'_errors_in_%_of_r²SCAN's_distance": {"ZBL": 36.0, "Kr–C": 17.5, "Molière": 17.9}, "of_the_methods_but_Hartree–Fock": {"spread_in_%_of_r²SCAN's_distance": 9.3, "against_ZBL": "all stop the atoms closer together"}}, {"energy_eV": 3, "distance_Å": {"r²SCAN": 1.867, "LDA": 1.79, "PBE0": 1.875, "ωB97M-V": 1.891, "Hartree–Fock": 2.182, "MP2": 1.88, "CCSD(T)": 1.924, "ZBL": 2.245, "Kr–C": 2.012, "Molière": 2.039}, "formulas'_errors_in_%_of_r²SCAN's_distance": {"ZBL": 20.2, "Kr–C": 7.7, "Molière": 9.2}, "of_the_methods_but_Hartree–Fock": {"spread_in_%_of_r²SCAN's_distance": 7.2, "against_ZBL": "all stop the atoms closer together"}}, {"energy_eV": 10, "distance_Å": {"r²SCAN": 1.665, "LDA": 1.624, "PBE0": 1.674, "ωB97M-V": 1.687, "Hartree–Fock": 1.808, "MP2": 1.684, "CCSD(T)": 1.709, "ZBL": 1.81, "Kr–C": 1.685, "Molière": 1.731}, "formulas'_errors_in_%_of_r²SCAN's_distance": {"ZBL": 8.7, "Kr–C": 1.2, "Molière": 4.0}, "of_the_methods_but_Hartree–Fock": {"spread_in_%_of_r²SCAN's_distance": 5.1, "against_ZBL": "all stop the atoms closer together"}}, {"energy_eV": 30, "distance_Å": {"r²SCAN": 1.418, "LDA": 1.397, "PBE0": 1.423, "ωB97M-V": 1.43, "Hartree–Fock": 1.488, "MP2": 1.436, "CCSD(T)": 1.445, "ZBL": 1.46, "Kr–C": 1.396, "Molière": 1.457}, "formulas'_errors_in_%_of_r²SCAN's_distance": {"ZBL": 3.0, "Kr–C": -1.6, "Molière": 2.8}, "of_the_methods_but_Hartree–Fock": {"spread_in_%_of_r²SCAN's_distance": 3.4, "against_ZBL": "all stop the atoms closer together"}}, {"energy_eV": 100, "distance_Å": {"r²SCAN": 1.123, "LDA": 1.113, "PBE0": 1.125, "ωB97M-V": 1.128, "Hartree–Fock": 1.152, "MP2": 1.129, "CCSD(T)": 1.135, "ZBL": 1.127, "Kr–C": 1.095, "Molière": 1.167}, "formulas'_errors_in_%_of_r²SCAN's_distance": {"ZBL": 0.3, "Kr–C": -2.4, "Molière": 3.9}, "of_the_methods_but_Hartree–Fock": {"spread_in_%_of_r²SCAN's_distance": 1.9, "against_ZBL": "they disagree on the sign"}}, {"energy_eV": 300, "distance_Å": {"r²SCAN": 0.862, "LDA": 0.857, "PBE0": 0.863, "ωB97M-V": 0.864, "Hartree–Fock": 0.875, "MP2": 0.865, "CCSD(T)": 0.868, "ZBL": 0.862, "Kr–C": 0.844, "Molière": 0.914}, "formulas'_errors_in_%_of_r²SCAN's_distance": {"ZBL": 0.1, "Kr–C": -2.1, "Molière": 6.1}, "of_the_methods_but_Hartree–Fock": {"spread_in_%_of_r²SCAN's_distance": 1.3, "against_ZBL": "they disagree on the sign"}}, {"energy_eV": 1000, "distance_Å": {"r²SCAN": 0.609, "LDA": 0.607, "PBE0": 0.609, "ωB97M-V": 0.609, "Hartree–Fock": 0.612, "MP2": 0.61, "CCSD(T)": 0.611, "ZBL": 0.614, "Kr–C": 0.604, "Molière": 0.657}, "formulas'_errors_in_%_of_r²SCAN's_distance": {"ZBL": 0.9, "Kr–C": -0.9, "Molière": 7.8}, "of_the_methods_but_Hartree–Fock": {"spread_in_%_of_r²SCAN's_distance": 0.5, "against_ZBL": "all stop the atoms closer together"}}, {"energy_eV": 3000, "distance_Å": {"r²SCAN": 0.4284, "LDA": 0.4275, "PBE0": 0.4283, "ωB97M-V": 0.4285, "Hartree–Fock": 0.4294, "MP2": 0.4292, "CCSD(T)": 0.4292, "ZBL": 0.4288, "Kr–C": 0.4228, "Molière": 0.4486}, "formulas'_errors_in_%_of_r²SCAN's_distance": {"ZBL": 0.1, "Kr–C": -1.3, "Molière": 4.7}, "of_the_methods_but_Hartree–Fock": {"spread_in_%_of_r²SCAN's_distance": 0.4, "against_ZBL": "they disagree on the sign"}}]}, "momentum_transfer_cross_section": {"about": "The classical scattering integral of 1 − cos θ over the impact area, at that energy in the centre-of-mass frame, by our own quadrature. A calculated curve counts only where it's positive, so the pair's attraction is left out. The nuclear stopping is the energy that the moving atom loses to one at rest, integrated over the impact area, and so is that area times half its loss in a head-on collision. It's for the elements' mean masses, and leaves out electronic stopping.", "values": [{"energy_eV": 100, "area_Å²": {"r²SCAN": 4.64, "LDA": 4.56, "PBE0": 4.66, "ωB97M-V": 4.69, "MP2": 4.72, "CCSD(T)": 4.76, "ZBL": 4.67, "Kr–C": 4.38, "Molière": 4.9}, "formulas'_errors_in_%_of_r²SCAN's_area": {"ZBL": 0.6, "Kr–C": -5.5, "Molière": 5.7}, "nuclear_stopping": {"Sc on La": {"energy_in_the_laboratory_eV": 132, "eV_Å²": {"r²SCAN": 227.0, "ZBL": 228.0}}, "La on Sc": {"energy_in_the_laboratory_eV": 409, "eV_Å²": {"r²SCAN": 701.0, "ZBL": 705.0}}}}, {"energy_eV": 300, "area_Å²": {"r²SCAN": 2.84, "LDA": 2.81, "PBE0": 2.85, "ωB97M-V": 2.86, "MP2": 2.87, "CCSD(T)": 2.89, "ZBL": 2.8, "Kr–C": 2.68, "Molière": 3.11}, "formulas'_errors_in_%_of_r²SCAN's_area": {"ZBL": -1.2, "Kr–C": -5.5, "Molière": 9.6}, "nuclear_stopping": {"Sc on La": {"energy_in_the_laboratory_eV": 397, "eV_Å²": {"r²SCAN": 417.0, "ZBL": 411.0}}, "La on Sc": {"energy_in_the_laboratory_eV": 1227, "eV_Å²": {"r²SCAN": 1290.0, "ZBL": 1270.0}}}}, {"energy_eV": 1000, "area_Å²": {"r²SCAN": 1.46, "LDA": 1.45, "PBE0": 1.46, "ωB97M-V": 1.46, "MP2": 1.47, "CCSD(T)": 1.47, "ZBL": 1.48, "Kr–C": 1.43, "Molière": 1.69}, "formulas'_errors_in_%_of_r²SCAN's_area": {"ZBL": 1.4, "Kr–C": -2.2, "Molière": 16.0}, "nuclear_stopping": {"Sc on La": {"energy_in_the_laboratory_eV": 1324, "eV_Å²": {"r²SCAN": 714.0, "ZBL": 724.0}}, "La on Sc": {"energy_in_the_laboratory_eV": 4090, "eV_Å²": {"r²SCAN": 2210.0, "ZBL": 2240.0}}}}, {"energy_eV": 3000, "area_Å²": {"r²SCAN": 0.753, "LDA": 0.749, "PBE0": 0.752, "ωB97M-V": 0.753, "MP2": 0.755, "CCSD(T)": 0.755, "ZBL": 0.754, "Kr–C": 0.732, "Molière": 0.85}, "formulas'_errors_in_%_of_r²SCAN's_area": {"ZBL": 0.2, "Kr–C": -2.7, "Molière": 12.9}, "nuclear_stopping": {"Sc on La": {"energy_in_the_laboratory_eV": 3971, "eV_Å²": {"r²SCAN": 1100.0, "ZBL": 1110.0}}, "La on Sc": {"energy_in_the_laboratory_eV": 12269, "eV_Å²": {"r²SCAN": 3410.0, "ZBL": 3420.0}}}}]}, "electronic_states": {"about": "In r²SCAN. The screening is the energy as a share of the bare nuclei's repulsion. The spin is the excess of electrons with one spin over those with the other, or 2S. Where S² is well over S(S + 1), the determinant mixes several spin states, and its spin needn't be the true ground state's. Other methods' spins are given where their lowest configuration's differs. A dipole is positive if the second atom's end is. The next configuration's energy is over the lowest's, and is given only where one that was run lies within 1 eV. It has to differ in its numbers of σ, π, δ or φ electrons, or of doubly filled orbitals.", "values": [{"distance_Å": 0.3, "screening": 0.132, "electrons": "30 σ, 32 π, 12 δ, 4 φ", "spin": 0, "S²": 0.39, "highest_filled_level_eV": -5.23, "dipole_D": 1.4, "next_configuration_eV": 0.67, "starts_tried": 20}, {"distance_Å": 0.35, "screening": 0.104, "electrons": "30 σ, 32 π, 12 δ, 4 φ", "spin": 2, "S²": 2.01, "highest_filled_level_eV": -3.65, "dipole_D": -0.4, "starts_tried": 21}, {"distance_Å": 0.4, "screening": 0.0835, "electrons": "31 σ, 32 π, 12 δ, 3 φ", "spin": 2, "S²": 2.01, "highest_filled_level_eV": -4.52, "dipole_D": -1.71, "starts_tried": 35}, {"distance_Å": 0.45, "screening": 0.0684, "electrons": "31 σ, 34 π, 12 δ, 1 φ", "spin": 4, "S²": 6.01, "highest_filled_level_eV": -3.71, "dipole_D": -0.23, "spin_in_other_methods": {"ωB97M-V": 2, "Hartree–Fock": 2, "CCSD(T)": 2}, "next_configuration_eV": 0.66, "starts_tried": 23}, {"distance_Å": 0.5, "screening": 0.0557, "electrons": "31 σ, 35 π, 12 δ", "spin": 2, "S²": 2.07, "highest_filled_level_eV": -2.29, "dipole_D": -0.29, "next_configuration_eV": 0.14, "starts_tried": 25}, {"distance_Å": 0.6, "screening": 0.0366, "electrons": "31 σ, 35 π, 12 δ", "spin": 2, "S²": 2.0, "highest_filled_level_eV": -3.28, "dipole_D": -1.26, "spin_in_other_methods": {"LDA": 0}, "next_configuration_eV": 0.25, "starts_tried": 16}, {"distance_Å": 0.7, "screening": 0.0251, "electrons": "30 σ, 36 π, 12 δ", "spin": 0, "S²": 0.0, "highest_filled_level_eV": -3.42, "dipole_D": -2.32, "starts_tried": 8}, {"distance_Å": 0.8, "screening": 0.0181, "electrons": "30 σ, 36 π, 12 δ", "spin": 0, "S²": 0.0, "highest_filled_level_eV": -4.14, "dipole_D": 0.32, "starts_tried": 9}, {"distance_Å": 0.9, "screening": 0.0134, "electrons": "30 σ, 36 π, 12 δ", "spin": 0, "S²": 0.0, "highest_filled_level_eV": -3.92, "dipole_D": 2.45, "starts_tried": 14}, {"distance_Å": 1.0, "screening": 0.00978, "electrons": "32 σ, 34 π, 12 δ", "spin": 2, "S²": 2.05, "highest_filled_level_eV": -3.58, "dipole_D": 2.82, "next_configuration_eV": 0.23, "starts_tried": 21}, {"distance_Å": 1.1, "screening": 0.00701, "electrons": "32 σ, 35 π, 11 δ", "spin": 2, "S²": 2.01, "highest_filled_level_eV": -3.07, "dipole_D": 3.16, "next_configuration_eV": 0.18, "starts_tried": 23}, {"distance_Å": 1.2, "screening": 0.00509, "electrons": "33 σ, 34 π, 11 δ", "spin": 4, "S²": 6.01, "highest_filled_level_eV": -2.75, "dipole_D": 0.75, "spin_in_other_methods": {"Hartree–Fock": 6}, "next_configuration_eV": 0.19, "starts_tried": 22}, {"distance_Å": 1.3, "screening": 0.00368, "electrons": "34 σ, 34 π, 10 δ", "spin": 4, "S²": 6.02, "highest_filled_level_eV": -2.85, "dipole_D": 0.22, "spin_in_other_methods": {"Hartree–Fock": 6}, "next_configuration_eV": 0.33, "starts_tried": 24}, {"distance_Å": 1.4, "screening": 0.00263, "electrons": "34 σ, 34 π, 10 δ", "spin": 4, "S²": 6.01, "highest_filled_level_eV": -3.09, "dipole_D": 0.98, "spin_in_other_methods": {"MP2": "2, though it failed on another state, which may be lower"}, "next_configuration_eV": 0.78, "starts_tried": 22}, {"distance_Å": 1.5, "screening": 0.00185, "electrons": "34 σ, 34 π, 10 δ", "spin": 4, "S²": 6.01, "highest_filled_level_eV": -2.69, "dipole_D": 1.04, "next_configuration_eV": 0.58, "starts_tried": 22}, {"distance_Å": 1.6, "screening": 0.00126, "electrons": "34 σ, 34 π, 10 δ", "spin": 4, "S²": 6.01, "highest_filled_level_eV": -2.43, "dipole_D": 0.91, "next_configuration_eV": 0.39, "starts_tried": 22}, {"distance_Å": 1.8, "screening": 0.000504, "electrons": "34 σ, 34 π, 10 δ", "spin": 4, "S²": 6.02, "highest_filled_level_eV": -2.22, "dipole_D": 0.93, "spin_in_other_methods": {"LDA": 0, "PBE0": 0, "ωB97M-V": 0, "MP2": 0, "CCSD(T)": 0}, "next_configuration_eV": 0.08, "starts_tried": 22}, {"distance_Å": 2.0, "screening": 7.29e-05, "electrons": "34 σ, 36 π, 8 δ", "spin": 0, "S²": 0.0, "highest_filled_level_eV": -2.63, "dipole_D": 0.5, "next_configuration_eV": 0.25, "starts_tried": 18}, {"distance_Å": 2.2, "screening": -0.000129, "electrons": "34 σ, 36 π, 8 δ", "spin": 0, "S²": 0.0, "highest_filled_level_eV": -2.95, "dipole_D": 1.78, "spin_in_other_methods": {"Hartree–Fock": 6}, "next_configuration_eV": 0.11, "starts_tried": 23}, {"distance_Å": 2.4, "screening": -0.000223, "electrons": "35 σ, 34 π, 9 δ", "spin": 4, "S²": 6.19, "highest_filled_level_eV": -3.02, "dipole_D": 2.76, "spin_in_other_methods": {"LDA": 0, "PBE0": 0, "ωB97M-V": 0, "MP2": 2, "CCSD(T)": 0}, "next_configuration_eV": 0.08, "starts_tried": 22}]}, "convergence_with_the_basis": [{"distance_Å": 0.45, "r²SCAN_eV": {"double_zeta": 2669.5, "triple_zeta": 2620.9, "quadruple_zeta": 2611.8}, "triple_over_quadruple_in_%": 0.3}, {"distance_Å": 0.9, "r²SCAN_eV": {"double_zeta": 266.6, "triple_zeta": 255.9, "quadruple_zeta": 254.2}, "triple_over_quadruple_in_%": 0.7}, {"distance_Å": 1.4, "r²SCAN_eV": {"double_zeta": 33.49, "triple_zeta": 32.35, "quadruple_zeta": 31.99}, "triple_over_quadruple_in_%": 1.1}, {"distance_Å": 1.8, "r²SCAN_eV": {"double_zeta": 5.157, "triple_zeta": 4.824, "quadruple_zeta": 4.725}, "triple_over_quadruple_in_%": 2.1}], "against_VASP": {"about": "How close VASP's PAW files can come. These are other runs than those above: r²SCAN without spin and with Fermi smearing of 0.3 eV, for the pair and its atoms, so that both codes treat spin and occupations alike. The values are free energies. VASP had its PBE-made files, a cubic box of 11 Å and the stated cutoff. Its error is against PySCF with all electrons, and includes those of its frozen cores, its overlapping spheres, its cutoff and its box, and that of PySCF's basis. The box's reached 3.5% in tests with Cs, at 3 eV. VASP's error is given as a percentage only where the all-electron repulsion is over 3 eV. A null is a run that didn't converge or finish, as VASP's may not where its spheres overlap far.", "values": [{"distance_Å": 0.9, "all_electrons_eV": 256.2, "VASP_eV": {"Sc and La_s at 400 eV": 90.92, "Sc_sv and La at 400 eV": 184.4, "Sc_sv_GW and La_GW at 900 eV": 265.6}, "error_in_%": {"Sc and La_s at 400 eV": -64.5, "Sc_sv and La at 400 eV": -28.0, "Sc_sv_GW and La_GW at 900 eV": 3.7}}, {"distance_Å": 1.0, "all_electrons_eV": 168.8, "VASP_eV": {"Sc and La_s at 400 eV": 65.04, "Sc_sv and La at 400 eV": 128.8, "Sc_sv_GW and La_GW at 900 eV": 174.8}, "error_in_%": {"Sc and La_s at 400 eV": -61.5, "Sc_sv and La at 400 eV": -23.7, "Sc_sv_GW and La_GW at 900 eV": 3.5}}, {"distance_Å": 1.1, "all_electrons_eV": 110.0, "VASP_eV": {"Sc and La_s at 400 eV": 47.31, "Sc_sv and La at 400 eV": 94.03, "Sc_sv_GW and La_GW at 900 eV": 115.5}, "error_in_%": {"Sc and La_s at 400 eV": -57.0, "Sc_sv and La at 400 eV": -14.5, "Sc_sv_GW and La_GW at 900 eV": 5.1}}, {"distance_Å": 1.2, "all_electrons_eV": 73.62, "VASP_eV": {"Sc and La_s at 400 eV": 35.15, "Sc_sv and La at 400 eV": 70.04, "Sc_sv_GW and La_GW at 900 eV": 77.16}, "error_in_%": {"Sc and La_s at 400 eV": -52.3, "Sc_sv and La at 400 eV": -4.9, "Sc_sv_GW and La_GW at 900 eV": 4.8}}, {"distance_Å": 1.3, "all_electrons_eV": 49.61, "VASP_eV": {"Sc and La_s at 400 eV": 26.66, "Sc_sv and La at 400 eV": 51.62, "Sc_sv_GW and La_GW at 900 eV": 51.5}, "error_in_%": {"Sc and La_s at 400 eV": -46.3, "Sc_sv and La at 400 eV": 4.0, "Sc_sv_GW and La_GW at 900 eV": 3.8}}, {"distance_Å": 1.4, "all_electrons_eV": 33.04, "VASP_eV": {"Sc and La_s at 400 eV": 20.43, "Sc_sv and La at 400 eV": 36.65, "Sc_sv_GW and La_GW at 900 eV": 33.82}, "error_in_%": {"Sc and La_s at 400 eV": -38.2, "Sc_sv and La at 400 eV": 10.9, "Sc_sv_GW and La_GW at 900 eV": 2.4}}, {"distance_Å": 1.5, "all_electrons_eV": 21.75, "VASP_eV": {"Sc and La_s at 400 eV": 15.47, "Sc_sv and La at 400 eV": 24.62, "Sc_sv_GW and La_GW at 900 eV": 21.93}, "error_in_%": {"Sc and La_s at 400 eV": -28.9, "Sc_sv and La at 400 eV": 13.2, "Sc_sv_GW and La_GW at 900 eV": 0.8}}, {"distance_Å": 1.6, "all_electrons_eV": 13.94, "VASP_eV": {"Sc and La_s at 400 eV": 11.23, "Sc_sv and La at 400 eV": 15.68, "Sc_sv_GW and La_GW at 900 eV": 13.87}, "error_in_%": {"Sc and La_s at 400 eV": -19.4, "Sc_sv and La at 400 eV": 12.5, "Sc_sv_GW and La_GW at 900 eV": -0.5}}, {"distance_Å": 1.8, "all_electrons_eV": 4.718, "VASP_eV": {"Sc and La_s at 400 eV": 4.547, "Sc_sv and La at 400 eV": 5.211, "Sc_sv_GW and La_GW at 900 eV": 4.604}, "error_in_%": {"Sc and La_s at 400 eV": -3.6, "Sc_sv and La at 400 eV": 10.5, "Sc_sv_GW and La_GW at 900 eV": -2.4}}, {"distance_Å": 2.0, "all_electrons_eV": 0.497, "VASP_eV": {"Sc and La_s at 400 eV": 0.555, "Sc_sv and La at 400 eV": 0.679, "Sc_sv_GW and La_GW at 900 eV": 0.457}}, {"distance_Å": 2.2, "all_electrons_eV": -1.145, "VASP_eV": {"Sc and La_s at 400 eV": -1.214, "Sc_sv and La at 400 eV": -1.05, "Sc_sv_GW and La_GW at 900 eV": -1.15}}]}, "notes_on_the_results": {"doubts": ["CCSD(T) isn't given at 1.4 Å, where its two bases seem to have ended in unlike determinants.", "At 1.3, 1.5 Å a coupled-cluster amplitude is over 0.25, so one determinant describes the pair poorly, and MP2 and CCSD(T) are less sure there."]}, "run_times": ["a free atom's levels in PySCF, in r²SCAN and then Hartree–Fock, to choose its frozen core, 2 runs (1 atoms): 15 to 38 s each on 16 vCPUs (AMD EPYC).", "all-electron runs of a free atom in PySCF: a search of its configurations in r²SCAN, and then LDA, PBE0, ωB97M-V, Hartree–Fock, MP2 and CCSD(T), 2 runs (1 atoms): 42 to 257 s each on 16 vCPUs (AMD EPYC).", "all-electron runs of the pair at each distance in PySCF: a search of its configurations in r²SCAN, and then LDA, PBE0, ωB97M-V, Hartree–Fock, MP2 and CCSD(T) (2 atoms): 10,052 s on 32 vCPUs (AMD EPYC).", "a search of the pair's configurations, in all-electron Hartree–Fock in PySCF (2 atoms): 7,347 s on 16 vCPUs (AMD EPYC).", "all-electron runs of a free atom in PySCF, from each high-spin filling of its s and d orbitals: r²SCAN, LDA, PBE0, ωB97M-V, Hartree–Fock, MP2 and CCSD(T), 2 runs (1 atoms): 57 to 652 s each on 16 vCPUs (AMD EPYC, Intel Xeon).", "all-electron r²SCAN single points without spin in PySCF, of the pair and its atoms (2 atoms): 204 s on 16 vCPUs (AMD EPYC)."]}